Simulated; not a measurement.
{"formula": "Y4Pd3Pt", "space_group": "Pm", "property": "Bader charges", "method": {"name": "r²SCAN, with Bader's analysis of the density", "program": "our DFT code", "known_error": "In our tests on over 100 crystals, our DFT code's and VASP's mean charges of an element differed by 0.01 e in the median, and by about 0.3 e at most, in perchlorates, where our DFT code's match a calculation with all the electrons."}, "notes": ["Sites are numbered by element in the order of the structure's list, and are given only where an element's atoms differ by 0.05 e or more.", "A Bader charge is not an oxidation state: in a salt it's usually smaller, and in an alloy it also counts how the atoms share the space.", "Our own script averages the atoms' charges, and gives any maximum of the density on a bond between two like atoms of a non-metal or metalloid to those atoms.", "Electrons between the atoms, as in an electride, count as an atom's unless the density has a maximum there.", "The values leave out spin–orbit coupling."], "structure": {"cell": {"a": 5.549, "b": 4.559, "c": 7.019, "beta": 90.14}, "sites": [["Y", "1a", 0, 0, 0], ["Y", "1a", 0.2109, 0, 0.5083], ["Y", "1b", 0.4946, 0.5, 0.136], ["Y", "1b", 0.7138, 0.5, 0.6379], ["Pd", "1a", 0.5113, 0, 0.8631], ["Pd", "1a", 0.7025, 0, 0.3581], ["Pd", "1b", 0.0041, 0.5, 0.2792], ["Pt", "1b", 0.2029, 0.5, 0.7787]], "relaxed_in": "r²SCAN", "starting_structure": "a calculated one from the Open Quantum Materials Database"}, "values": {"mean_charges_e": {"Y": 1.67, "Pd": -1.57, "Pt": -1.96}, "charges_of_unlike_sites_e": {"Pd1": -1.52, "Pd2": -1.61, "Pd3": -1.57}, "mean_basin_volumes_Å3": {"Y": 16.0, "Pd": 27.7, "Pt": 30.4}}, "ground_state": {"method": "r²SCAN", "program": "our DFT code", "energy_above_hull_meV_per_atom": 0, "magnetic_order": "none"}, "run_times": {"this_property": ["Our DFT code, r²SCAN single point with Bader charges (8 atoms, 480 k-points): 19 s on 16 vCPUs (AMD EPYC)."]}}